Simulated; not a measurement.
{"formula": "V3Cr2Au", "space_group": "P4/mmm", "property": "magnetic ordering temperature, exchange couplings and magnons", "method": {"name": "r²SCAN linear response, with a classical Monte Carlo", "program": "The DFT code and UppASD 6.0.2"}, "notes": ["The spins are turned slightly, with all the electrons free to relax, and the energy is mapped on E = −Σ J e·e over pairs of unit vectors, so a positive J favours parallel spins.", "The Curie–Weiss temperature is much rougher than an ordering temperature, and can have the wrong sign where couplings compete.", "A coupling's neighbours are the number of such pairs that an atom of its first site has, on average.", "An element's sites are numbered as they come in the structure.", "The values leave out spin–orbit coupling.", "The remaining notes are on the crystal's structure and ground state.", "r²SCAN puts the magnetic metals Cr, Fe and Co too low in energy beside many of their compounds, so one that has been made can seem unstable, most of all where that element is among its competing phases.", "r²SCAN can give a metal moments that are too large, or that the real one lacks, and can choose the wrong order.", "r²SCAN's large moments on V made several metals' volumes over 5% too large in our tests."], "caution": "Some of these results are doubtful; see the notes after them.", "structure": {"cell": {"a": 3.039, "c": 9.038}, "sites": [["V", "1a", 0, 0, 0], ["V", "2g", 0, 0, 0.3088], ["Cr", "2h", 0.5, 0.5, 0.1612], ["Au", "1d", 0.5, 0.5, 0.5]], "relaxed_in": "r²SCAN", "starting_structure": "a calculated one from the Alexandria database"}, "values": {"curie_temperature_K": 1480, "mean_field_temperature_K": 2270, "curie_weiss_temperature_K": -3680, "model_keeps_the_order": true, "magnon_bandwidth_meV": 792, "spin_wave_stiffness_meV_Å2": 3250, "exchange_stiffness_pJ_per_m": 25, "mean_spins_with_what_they_induce_μB": {"V1": 1.44, "V2": 1.9, "Cr": 1.83}, "chief_couplings": [{"pair": "V2–Cr", "distance_Å": 2.53, "neighbours": 4, "spins": "opposed", "J_meV": -127.7}, {"pair": "V1–Cr", "distance_Å": 2.6, "neighbours": 8, "spins": "opposed", "J_meV": -99.4}, {"pair": "V1–V2", "distance_Å": 2.79, "neighbours": 2, "spins": "parallel", "J_meV": -60.3}, {"pair": "Cr–Cr", "distance_Å": 2.91, "neighbours": 1, "spins": "parallel", "J_meV": -10.4}, {"pair": "Cr–Cr", "distance_Å": 3.04, "neighbours": 4, "spins": "parallel", "J_meV": -25.0}, {"pair": "V1–V1", "distance_Å": 3.04, "neighbours": 4, "spins": "parallel", "J_meV": -34.5}, {"pair": "V2–V2", "distance_Å": 3.04, "neighbours": 4, "spins": "parallel", "J_meV": -26.1}, {"pair": "V2–V2", "distance_Å": 3.46, "neighbours": 1, "spins": "parallel", "J_meV": 22.4}, {"pair": "V2–V2", "distance_Å": 5.52, "neighbours": 4, "spins": "parallel", "J_meV": 13.5}]}, "ground_state": {"method": "r²SCAN", "program": "dft", "energy_above_hull_meV_per_atom": 86, "magnetic_order": "ferrimagnetic"}, "notes_on_the_results": {"notes": ["In this calculation it is a metal. The moment on Au (0.21 μB) counts as induced, and not as a spin. Induced moments are by Hirshfeld's partitioning.", "All of one atom's couplings add up to: V1 +513, V2 +432, Cr +737 meV. In such a sum each counts as positive where it favours this order. The model fades them out between 12 and 24 Å, and each sum is of the faded ones, though the chief couplings are given whole. In the model, parallel spins lie 782 meV per spin above this order, with the structure held.", "In the model this order is stable against every small turn, so no spiral, canting or other order lies lower.", "Couplings that oppose this order cancel 36% of those that favour it. The Monte Carlo's figure is sensitive to errors in that share. In a ferrimagnet the Curie–Weiss temperature describes only the susceptibility far above the transition, and says little about the transition itself.", "The magnons are from linear spin-wave theory without anisotropy. Their stiffness is the geometric mean of three principal values that run from 2800 to 3500 meV Å². The higher magnons would be broadened by the electrons' spin flips.", "The response is on a k-mesh of 1,024 points, with a smearing of 0.1 eV.", "A metal's distant couplings converge slowly. In our test on 142 metals of up to 16 atoms, by the force theorem, a k-mesh 1.5 times as fine, with the couplings faded out by 36 Å, changed the mean-field temperature by a median 1%. It changed those stiffnesses and magnon speeds that we would give as values by a median 3%, and one in ten by over 14%, and it reversed the order's stability against small turns in 9 of the metals."]}, "run_times": {"this_property": ["r²SCAN single point (6 atoms, 243 k-points, spin-polarised, light settings): 4 s on 4 vCPUs (AMD EPYC).", "r²SCAN single point with exchange couplings (6 atoms, 1,024 k-points, spin-polarised): 23 min on 4 vCPUs (Intel Xeon).", "UppASD, classical Heisenberg Monte Carlo temperature scan with the model's ground state and spin waves (5 spins and 8,675 couplings per cell, supercells of some thousands of spins): 12 min on 4 vCPUs (AMD EPYC).", "Together these used 2.3 vCPU-hours."]}}